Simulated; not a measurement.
{"formula": "LaYMg2Au4", "space_group": "R-3m", "property": "electric field gradients and quadrupole couplings", "method": {"name": "r²SCAN", "program": "dft", "known_error": "These runs use's own PAW data, which differ from the ground state's."}, "notes": ["The gradients are for atoms at rest. Vzz is the tensor's principal value of largest size. A coupling is the size of eQVzz/h, for the isotope's tabulated quadrupole moment Q (Stone, IAEA, INDC(NDS)-0833, 2021). A site's number counts its element's sites in the structure's order.", "Spin–orbit coupling is left out, which can move the gradients at and beside Au. In our tests it moved some heavy elements' by next to nothing, and Bi's in Bi₂Se₃ by over half."], "caution": "Some of these results are doubtful; see the notes after them.", "values": {"sites": {"La": {"Vzz_1e21_V_per_m2": -5.02, "asymmetry": 0.0, "isotope": "139La", "quadrupole_coupling_size_MHz": 25.0, "highest_NQR_line_MHz": 5.36}, "Y": {"Vzz_1e21_V_per_m2": -2.42, "asymmetry": 0.0}, "Mg": {"Vzz_1e21_V_per_m2": 1.92, "asymmetry": 0.0, "isotope": "25Mg", "quadrupole_coupling_size_MHz": 9.22, "highest_NQR_line_MHz": 2.77}, "Au1": {"Vzz_1e21_V_per_m2": 11.2, "asymmetry": 0.0, "Vzz_axis": "along c", "isotope": "197Au", "quadrupole_coupling_size_MHz": 148, "highest_NQR_line_MHz": 73.9}, "Au2": {"Vzz_1e21_V_per_m2": 16.3, "asymmetry": 0.0, "Vzz_axis": "along c (towards a neighbouring Y)", "isotope": "197Au", "quadrupole_coupling_size_MHz": 215, "highest_NQR_line_MHz": 108}}}, "structure": {"cell": {"a": 4.726, "c": 27.38}, "sites": [["La", "3a", 0, 0, 0], ["Y", "3b", 0, 0, 0.5], ["Mg", "6c", 0, 0, 0.2435], ["Au", "6c", 0, 0, 0.1168], ["Au", "6c", 0, 0, 0.3931]], "relaxed_in": "r²SCAN", "starting_structure": "a calculated one from the Alexandria database"}, "ground_state": {"method": "r²SCAN", "program": "dft", "energy_above_hull_meV_per_atom": 15, "magnetic_order": "none"}, "notes_on_the_results": {"notes": ["By Löwdin's projections in the DFT code, Au1's d orbitals hold 9.70 electrons, and dxy + dx²−y² − (dxz + dyz)/2 − dz² is 0.00, with z along the axis of Vzz; Au2's d orbitals hold 9.68 electrons, and dxy + dx²−y² − (dxz + dyz)/2 − dz² is +0.02, with z along the axis of Vzz. These counts move charge from anions to cations, so they compare only between sites with like neighbours, and to about 0.03 electron. A positive imbalance makes Vzz more positive, but uneven p orbitals, which aren't counted, often outweigh it.", "The gradient at Au1 and Au2 is less sure than the known error says. Those of linear gold(I) were 11 to 38% too small, and those of square-planar gold(III) up to 1.9 mm/s off, most of all where the measured one is near zero.", "At La, Y and Mg, a coarser mesh of k-points may change the gradient by up to a quarter, or by 0.04 × 10²¹ V/m² where it is small."]}, "run_times": {"this_property": ["r²SCAN single point with electric field gradients (8 atoms, 2,700 k-points): 2.6 min on 4 vCPUs (Intel Xeon).", "r²SCAN single point with electric field gradients on a coarser k-mesh as a check (8 atoms, 1,323 k-points): 48 s on 4 vCPUs (Intel Xeon).", "r²SCAN single point (8 atoms, 578 k-points): 29 s on 4 vCPUs (AMD EPYC).", "Together these used 15 vCPU-minutes."]}}